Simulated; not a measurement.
{"formula": "Rb2B12H12", "space_group": "Fm-3", "property": "electric field gradients and quadrupole couplings", "method": {"name": "r²SCAN", "program": "dft", "known_error": "In our tests on 74 crystals, 83 quadrupole couplings of various elements lay typically 10% from the measured ones, and within 25% four times in five, though small ones can be far off."}, "notes": ["The gradients are for atoms at rest. Vzz is the tensor's principal value of largest size. A coupling is the size of eQVzz/h, for the isotope's tabulated quadrupole moment Q (Stone, IAEA, INDC(NDS)-0833, 2021).", "Our tests had no ²H.", "The remaining notes are on the crystal's structure and ground state.", "The gap in r²SCAN is typically 20 to 30% too narrow, by our tests."], "structure": {"cell": {"a": 10.843}, "sites": [["Rb", "8c", 0.25, 0.25, 0.25], ["B", "48h", 0, 0.0816, 0.1326], ["H", "48h", 0, 0.1384, 0.2273]], "relaxed_in": "r²SCAN", "starting_structure": "a measured one from the Crystallography Open Database"}, "values": {"sites": {"Rb": {"Vzz_1e21_V_per_m2": 0.0}, "B": {"Vzz_1e21_V_per_m2": -0.72, "asymmetry": 0.06, "Vzz_axis": "towards a neighbouring H", "isotope": "11B", "quadrupole_coupling_size_MHz": 0.706, "highest_NQR_line_MHz": 0.353}, "H": {"Vzz_1e21_V_per_m2": 1.97, "asymmetry": 0.05, "isotope": "2H", "quadrupole_coupling_size_MHz": 0.136, "highest_NQR_line_MHz": 0.104}}}, "ground_state": {"method": "r²SCAN", "program": "dft", "energy_above_hull_meV_per_atom": 0, "magnetic_order": "none"}, "notes_on_the_results": {"notes": ["Among the atoms of B, Vzz lies along 6 different directions.", "By Löwdin's projections, B's p orbital along the axis of Vzz holds 0.96 electrons, and the two across it 0.75 each on average. These counts move charge from anions to cations, so they compare only between sites with like neighbours, and to about 0.03 electron. In our tests such counts followed large changes of a gradient, but not always those of about 10%."]}, "run_times": {"this_property": ["r²SCAN single point with electric field gradients (26 atoms, 5×5×5 k-mesh): 5 s on 4 vCPUs (AMD EPYC).", "r²SCAN single point (26 atoms, 5×5×5 k-mesh): 7 s on 4 vCPUs (AMD EPYC).", "Together these used 48 vCPU-seconds."]}}